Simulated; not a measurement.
{"formula": "VBO3", "space_group": "P2_1/m", "property": "relaxed structure and formation energy", "method": {"name": "r²SCAN+U (U = 1 eV on V)", "program": "dft", "known_error": "On oxides and halides with a U in our tests, it missed measured formation enthalpies by 0.03 eV per atom and volumes by 1% on average. Its competing phases and elements may have used any of our builds. Put on one zero, their energies agreed within 0.13 meV per atom in nine of ten, but about one magnetic run in fifty ended in another state."}, "notes": ["A learned potential took the relaxation's first steps, and DFT finished it. No distortion of lower symmetry was looked for, except any that an order of spins or orbitals brings, so the crystal may be unstable against one.", "The hull is built from a list of measured and predicted phases of these elements, in the same method. Most of those were relaxed by a learned potential and then loosely by DFT, which in a few left the potential's cell as it was.", "The energies of the metals with a U, and of O₂, F₂ and Cl₂, each have a shift that is fitted to measured formation enthalpies.", "A label such as O1 counts that element's sites, in the structure's order.", "The formation energy is relative to V's fitted energy, α-rhombohedral B and O₂'s fitted energy.", "In our tests on oxides, the gap in r²SCAN with a U missed measured ones by 0.5 eV on average, and was about as often too wide as too narrow.", "r²SCAN+U can choose the wrong magnetic order, or give one to a crystal that really has none.", "With a U, an order of the d orbitals can distort a crystal far more than it really does."], "caution": "Some of these results are doubtful; see the notes after them.", "values": {"formation_energy_eV_per_atom": -2.593, "energy_above_hull_meV_per_atom": 45, "band_gap_eV": 1.49, "gap_is_direct": false, "least_direct_gap_eV": 1.57, "density_g_per_cm3": 3.85, "volume_Å3_per_atom": 9.47, "magnetic_order": "ferromagnetic", "kind_of_order_is_decided_in_this_method": true, "net_moment_μB_per_formula_unit": 2.0, "dimensions_of_bonding": 3, "is_polar": false, "nearest_neighbours_Å": {"B–O": 1.36, "V–O": 1.97}, "neighbours": {"V": "6 O (2 at 1.97, 2 at 2.06 and 2 at 2.07 Å) [VO₆ octahedron, angles 78 to 102°]", "B": "3 O (1 at 1.36 and 2 at 1.38 Å)", "O1": "1 B at 1.36 Å and 2 V at 2.06 Å", "O2": "1 B at 1.38 Å and 2 V at 1.97 and 2.07 Å"}, "shortest_distances_of_other_pairs_Å": {"V–V": 3.13}, "lowest_mixture_of_other_formulas": [{"formula": "V3BO6", "space_group": "P2_12_12_1", "share_of_atoms": 0.667, "formation_energy_eV_per_atom": -2.581, "structure_is_from": "the Materials Project"}, {"formula": "B2O3", "space_group": "P3_121", "share_of_atoms": 0.333, "formation_energy_eV_per_atom": -2.632, "structure_is_from": "the Materials Project"}], "energy_above_that_mixture_meV_per_atom": 5}, "measured": ["Measured on VBO3 (R-3c): net moment 0.362 μB/atom (from static magnetisation).", "Measured on VBO3 (R-3c): saturation moment per atom 0.362 μB (single crystal, static magnetisation).", "Measured on VBO3 (R-3c): volume 8.64 Å³/atom (diffraction)."], "structure": {"cell": {"a": 3.131, "b": 7.257, "c": 4.397, "beta": 108.57}, "sites": [["V", "2a", 0, 0, 0], ["B", "2e", 0.2757, 0.25, 0.562], ["O", "2e", 0.1075, 0.25, 0.2352], ["O", "4f", 0.3612, 0.0885, 0.735]], "relaxed_in": "r²SCAN+U (U = 1 eV on V)", "before_relaxation": {"source": "a calculated one from the Alexandria database", "space_group": "Cmcm", "cell": {"a": 3.139, "b": 8.444, "c": 7.448}, "sites": [["V", "4a", 0, 0, 0], ["B", "4c", 0, 0.2814, 0.25], ["O", "4c", 0, 0.1198, 0.25], ["O", "8f", 0, 0.3661, 0.0896]]}}, "notes_on_the_results": {"notes": ["The crystal's relaxation began in space group Cmcm with 10 atoms in the primitive cell, and didn't keep that symmetry.", "Through its 6 O, V shares edges with 2 V, and corners with 2 V (V–O–V 123°) and 6 B. Through its 3 O, B shares corners with 6 V.", "The crystal lies 45 meV per atom above another structure of this formula, a measured one (COD 7209472) in space group R-3c. That structure has a formation energy of −2.639 eV per atom and 9.0 Å³ per atom, and is listed with 10 atoms in its primitive cell. On its own mesh of k-points, that structure's gap is 1.1 eV in r²SCAN+U (a full calculation may find another magnetic order, and a gap that differs by about 1 eV).", "Occupations of the d shells' natural orbitals, out of 1 for each spin, with U = 1 eV on V: V, majority 0.99 × 2, 0.26, 0.21, 0.16 and minority 0.21, 0.18, 0.10, 0.06, 0.04.", "The electrons with a U may settle in several states, and this is the lowest that a search found in this cell. The orbitals with a U have less symmetry than the starting structure, and the atoms were free to follow.", "The band gap is indirect, from a point near k = (0, 0.38, 0.5) to the zone-boundary point k = (0.5, 0, −0.5). Both edges of the gap belong to the majority spin. The least direct gap within one spin lies at a point near k = (0.03, 0.25, 0.43). Here k is in the reciprocal axes of the conventional cell."]}, "run_times": {"relaxation_and_ground_state": ["The learned potential PET-OMat, first guess at the structure, which DFT may not use (10 atoms): 11 s on 4 vCPUs (AMD EPYC).", "r²SCAN+U single point, 21 runs: from 6 s (10 atoms, 72 k-points, light settings) to 16 s (20 atoms, 36 k-points, spin-polarised, light settings) on 4 vCPUs (AMD EPYC), summing to 3.8 min.", "r²SCAN+U single point, 4 runs (spin-polarised): from 8 s (40 atoms, 20 k-points, light settings) to 52 s (40 atoms, 128 k-points) on 16 vCPUs (AMD EPYC), summing to 1.8 min.", "r²SCAN+U search for the lowest filling of the orbitals, 3 runs (10 atoms, 24 k-points, spin-polarised, light settings): 8 to 48 s each on 4 vCPUs (AMD EPYC), summing to 74 s.", "r²SCAN+U relaxation (10 atoms, 96 k-points, spin-polarised, 8 steps): 24 s on 4 vCPUs (AMD EPYC).", "r²SCAN+U relaxation, 5 runs (spin-polarised): from 10 s (10 atoms, 96 k-points, 5 steps) to 25 s (40 atoms, 30 k-points, 7 steps) on 16 vCPUs (AMD EPYC), summing to 71 s.", "r²SCAN+U single point with band energies, 3 runs (10 atoms, 512 k-points, spin-polarised): from 9 s (bands at 25 k-points) to 17 s (bands at 200 k-points) on 16 vCPUs (AMD EPYC), summing to 41 s.", "Together these used 81 vCPU-minutes."]}}